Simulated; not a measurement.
{"formula": "K4OF2", "space_group": "Pbam", "property": "spin–orbit splittings at the band edges", "method": {"name": "r²SCAN with spin–orbit coupling", "program": "dft", "known_error": "In our tests on 11 semiconductors with no atom heavier than tellurium, r²SCAN's split-off energies were typically 5% under the measured ones (in Carrier and Wei, arXiv:cond-mat/0403409), while its gaps are usually too narrow, and its spin splittings have had only one test against measurement (Sakano et al., arXiv:1205.3005)."}, "notes": ["The bands, and so the gap, were made self-consistent with spin–orbit coupling, with no atom moved.", "The crystal has an inversion, which with time reversal keeps every level twofold, so no band's spins are split.", "Coordinates of k are in the reciprocal axes of the conventional cell.", "The remaining notes are on the crystal's structure and ground state.", "The gap in r²SCAN is typically 20 to 30% too narrow, by our tests."], "structure": {"cell": {"a": 6.599, "b": 11.005, "c": 3.982}, "sites": [["K", "4g", 0.1516, 0.2119, 0], ["K", "4h", 0.2416, 0.9606, 0.5], ["O", "2a", 0, 0, 0], ["F", "4h", 0.0728, 0.685, 0.5]], "relaxed_in": "r²SCAN", "starting_structure": "a calculated one from the Alexandria database"}, "values": {"r²SCAN_gap_without_the_coupling_eV": 2.31, "r²SCAN_gap_with_the_coupling_eV": 2.3, "valence_top_at": "zone-boundary point k = (0, 0, 0.5)", "conduction_bottom_at": "Γ", "valence_spin_splitting_meV": 0, "valence_spin_splitting_coefficient_α_eV_Å": 0, "conduction_spin_splitting_meV": 0, "conduction_spin_splitting_coefficient_α_eV_Å": 0}, "ground_state": {"method": "r²SCAN", "program": "dft", "energy_above_hull_meV_per_atom": 32, "magnetic_order": "none"}, "notes_on_the_results": {"notes": ["Without the coupling, neither edge is a threefold level that lies clear of the other bands, so no split-off energy is given."]}, "run_times": {"this_property": ["r²SCAN+SOC single point with band energies (14 atoms, 30 k-points, with a search for the band edges over many further k-points): 9 s on 16 vCPUs (AMD EPYC)."]}}